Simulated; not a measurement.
{"formula": "LiBa2Cu3Sb4", "space_group": "P-4m2", "property": "Mössbauer parameters", "of": {"nucleus": "121Sb"}, "method": {"name": "r²SCAN", "program": "dft", "known_error": "In our tests its isomer shifts missed 16 measured ones by 0.5 mm/s on average, and its quadrupole couplings missed 83 measured ones of various elements, three of them Sb's, by 10% in the median."}, "notes": ["The parameters are for atoms at rest. Velocities are for the γ ray of 37.13 keV. The coupling is eQVzz, for the ground level's tabulated quadrupole moment Q of −543 mb (Stone, IAEA, INDC(NDS)-0833, 2021). A site's number counts its element's sites in the structure's order.", "The isomer shift is against InSb, from the density at the nucleus by a straight line that is fitted to the measured shifts of 16 sites. In our tests that line put InSb itself at +0.47 mm/s, and not at zero. How well it ranks similar crystals hasn't been tested.", "Spin–orbit coupling is left out, which can move the gradients at and beside Sb. In our tests it moved some heavy elements' by next to nothing, and Bi's in Bi₂Se₃ by over half."], "structure": {"cell": {"a": 4.719, "c": 10.852}, "sites": [["Li", "1a", 0, 0, 0], ["Ba", "2g", 0, 0.5, 0.241], ["Cu", "1b", 0.5, 0.5, 0], ["Cu", "2g", 0, 0.5, 0.6247], ["Sb", "1c", 0.5, 0.5, 0.5], ["Sb", "1d", 0, 0, 0.5], ["Sb", "2g", 0, 0.5, 0.8688]], "relaxed_in": "r²SCAN", "starting_structure": "a calculated one from the Alexandria database"}, "values": {"sites": {"Sb1": {"isomer_shift_mm_per_s": -1.13, "quadrupole_coupling_mm_per_s": 13.76, "Vzz_1e21_V_per_m2": -31.4, "asymmetry": 0, "Vzz_axis": "along c"}, "Sb2": {"isomer_shift_mm_per_s": -1.18, "quadrupole_coupling_mm_per_s": 14.12, "Vzz_1e21_V_per_m2": -32.2, "asymmetry": 0, "Vzz_axis": "along c"}, "Sb3": {"isomer_shift_mm_per_s": 1.37, "quadrupole_coupling_mm_per_s": 6.57, "Vzz_1e21_V_per_m2": -15.0, "asymmetry": 0.08, "Vzz_axis": "at right angles to c"}}, "mean_isomer_shift_mm_per_s": 0.11}, "ground_state": {"method": "r²SCAN", "program": "dft", "energy_above_hull_meV_per_atom": 0, "magnetic_order": "none"}, "notes_on_the_results": {"notes": ["By Löwdin's projections, Sb1's valence shell holds 1.70 s and 3.58 p electrons, of which the p orbital along the axis of Vzz holds 1.40 electrons, and the two across it 1.09 each on average; Sb2's valence shell holds 1.70 s and 3.57 p electrons, of which the p orbital along the axis of Vzz holds 1.40 electrons, and the two across it 1.09 each on average; Sb3's valence shell holds 1.57 s and 4.11 p electrons, of which the p orbital along the axis of Vzz holds 1.44 electrons, and the two across it 1.33 each on average. These counts move charge from anions to cations, so they compare only between sites with like neighbours, and to about 0.03 electron. In our tests such counts followed large changes of a gradient, but not always those of about 10%. In a few test crystals an s electron was worth about −19 mm/s of shift, and a p electron +1."]}, "run_times": {"this_property": ["r²SCAN single point with electric field gradients, 2 runs (10 atoms): 26 s (1,620 k-points) and 40 s (768 k-points) on 16 vCPUs.", "r²SCAN single point (10 atoms, 384 k-points): 91 s on 4 vCPUs (Intel Xeon).", "Together these used 24 vCPU-minutes."]}}